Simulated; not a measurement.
{"material": "amorphous Ti₀.₆Sc₀.₄O₁.₃₁N₀.₃₃ on Si", "family": "amorphous insulators on silicon, germanium and other cubic channels", "design": {"channel": "Si", "host": "Ti", "guest": "Sc", "share": 0.4, "nitrogen": 0.2}, "what": "one periodic stack of amorphous Ti₀.₆Sc₀.₄O₁.₃₁N₀.₃₃ and Si(001), with two interfaces", "formula": "Sc18Ti27N18O70Si88", "method": "A stack is periodic, with two abrupt interfaces on Si(001), and has no native oxide, interlayer, hydrogen or fixed charge. The insulator has just enough extra anions to take the electrons of the faces' cut bonds. The insulator was melted and quenched between the faces by the learned potential PET-MAD, with every mass set to 25 u, under restraints that keep the channel whole, its back bonds free of anions, the anions apart and the film unpolarised. Then r²SCAN relaxed it for up to about eight steps at one k-point, with the channel's inner planes held, and lined up the two sides by the potentials at their atoms. The insulator's edges are medians over 6 cells of the glass alone, which PET-MAD quenched and r²SCAN relaxed. They are from PBE0 with 1/ε∞ of exact exchange, in one snapshot of PET-MAD's zero-point and 300 K vibrations. The channel's edges are HSE06's at r²SCAN's lattice, with the valence edge raised as spin–orbit coupling raises r²SCAN's. The code is our DFT code, but for the channel's lattice and spin–orbit shift and the glass's ε∞, which are VASP's.", "check_against_measurements": {"summary": "This method failed its check, against internal photoemission from one group on 12 channels and photoemission from seven groups on silicon. Between channels, a change in the insulator's conduction edge over the channel's valence edge was 0.68 eV off (root mean square), where 0.5 was allowed and predicting no change gives 0.70. A change of insulator was 0.69 eV off for electrons, against 0.64, and 0.87 for holes, against 0.92. Without silica, both were about twice as far off as predicting no change. Against internal photoemission, the conduction edges of insulators other than silica lay 0.5 eV too low on silicon, on average, and 0.5 eV too high on germanium. Barriers for holes were 0.7 eV too high on average, and Al₂O₃'s and HfO₂'s on silicon 0.9 to 2.3 eV too high. Nine of the alloy channels weren't compared, SiGe among them. The channel's gap, which the barrier for electrons subtracts, is unchecked, as are the density, the permittivity and the bonds.", "properties": {}}, "caveats": ["The potential feels no long-range field, and it sets where the ions near the interface end up, and so the interface's dipole. Melting eight pairs again in r²SCAN moved their mean barriers by up to 0.7 eV, and the standard errors leave that out.", "A stack has a gap if r²SCAN gives it over 0.3 eV at its one k-point. The others are averaged in, and the mean is unsound if they are the majority.", "By our own rule, a cell is partly crystallised if its cations' strongest Bragg peak is over half a perfect crystal's. Glassy ones have 0.15 to 0.4 of it, and some lie between.", "The hybrid's gaps of these glasses can miss those of real films by about 2 eV either way. Silica's is 9.9 eV against a measured 8.9 (Afanas'ev and Stesmans, 2000)."], "against_photoemission": "This very pair wasn't compared. In the check's TiO₂ on Si, the barrier for holes is 1.13 eV above one group's measured value. Nitrogen moves the valence edge, and this design may miss by another amount.", "this_stack": {"electron_barrier_ev": 0.385, "hole_barrier_ev": 2.296, "r2scan_gap_at_one_k_point_ev": 0.56}, "mean_of_all_stacks": {"electron_barrier_ev": 0.065, "hole_barrier_ev": 2.613, "percent_with_a_gap": 50.0}, "partly_crystallised": false, "strongest_bragg_peak_of_the_cations": 0.311, "mean_atom_of_the_channel_faces": {"bonds_to_insulator_anions": 1.938, "bonds_to_insulator_cations": 0.062, "bonds_along_the_face": 0.0, "share_with_under_four_bonds": 0.062}, "largest_force_left_ev_angstrom": 0.109, "quench_ps": 13.8, "structure_from_learned_potential": {"lattice_angstrom": [[10.88, 0.0, 0.0], [0.0, 10.88, 0.0], [0.0, 0.0, 29.345]], "sites_fractional": [["Si", 0.0076, 0.9779, 0.4581], ["Si", 0.2124, 0.1906, 0.4682], ["Si", 0.0244, 0.5473, 0.4689], ["Si", 0.2419, 0.7461, 0.4559], ["Si", 0.5234, 0.0299, 0.4699], ["Si", 0.7495, 0.2199, 0.4698], ["Si", 0.5083, 0.4924, 0.4563], ["Si", 0.798, 0.7925, 0.4709], ["Si", 0.1187, 0.3684, 0.4287], ["Si", 0.3739, 0.1201, 0.4195], ["Si", 0.131, 0.872, 0.4074], ["Si", 0.3848, 0.6271, 0.4154], ["Si", 0.6443, 0.365, 0.4195], ["Si", 0.8787, 0.1166, 0.4178], ["Si", 0.6367, 0.8837, 0.4239], ["Si", 0.8742, 0.6344, 0.4202], ["Si", 0.0004, 0.253, 0.3741], ["Si", 0.2569, 0.004, 0.3681], ["Si", 0.9963, 0.7464, 0.3686], ["Si", 0.2477, 0.4922, 0.3747], ["Si", 0.4997, 0.2508, 0.3731], ["Si", 0.7494, 0.0008, 0.371], ["Si", 0.5114, 0.7578, 0.3728], ["Si", 0.7541, 0.5033, 0.3725], ["Si", 0.125, 0.125, 0.3244], ["Si", 0.375, 0.375, 0.3244], ["Si", 0.125, 0.625, 0.3244], ["Si", 0.375, 0.875, 0.3244], ["Si", 0.625, 0.125, 0.3244], ["Si", 0.875, 0.375, 0.3244], ["Si", 0.625, 0.625, 0.3244], ["Si", 0.875, 0.875, 0.3244], ["Si", 0.0, 0.0, 0.2781], ["Si", 0.25, 0.25, 0.2781], ["Si", 0.0, 0.5, 0.2781], ["Si", 0.25, 0.75, 0.2781], ["Si", 0.5, 0.0, 0.2781], ["Si", 0.75, 0.25, 0.2781], ["Si", 0.5, 0.5, 0.2781], ["Si", 0.75, 0.75, 0.2781], ["Si", 0.125, 0.375, 0.2317], ["Si", 0.375, 0.125, 0.2317], ["Si", 0.125, 0.875, 0.2317], ["Si", 0.375, 0.625, 0.2317], ["Si", 0.625, 0.375, 0.2317], ["Si", 0.875, 0.125, 0.2317], ["Si", 0.625, 0.875, 0.2317], ["Si", 0.875, 0.625, 0.2317], ["Si", 0.0, 0.25, 0.1854], ["Si", 0.25, 0.0, 0.1854], ["Si", 0.0, 0.75, 0.1854], ["Si", 0.25, 0.5, 0.1854], ["Si", 0.5, 0.25, 0.1854], ["Si", 0.75, 0.0, 0.1854], ["Si", 0.5, 0.75, 0.1854], ["Si", 0.75, 0.5, 0.1854], ["Si", 0.125, 0.125, 0.139], ["Si", 0.375, 0.375, 0.139], ["Si", 0.125, 0.625, 0.139], ["Si", 0.375, 0.875, 0.139], ["Si", 0.625, 0.125, 0.139], ["Si", 0.875, 0.375, 0.139], ["Si", 0.625, 0.625, 0.139], ["Si", 0.875, 0.875, 0.139], ["Si", 0.9971, 0.9977, 0.0906], ["Si", 0.2487, 0.2503, 0.0924], ["Si", 0.9958, 0.5, 0.0912], ["Si", 0.2482, 0.7533, 0.0894], ["Si", 0.4967, 0.9981, 0.0907], ["Si", 0.7507, 0.2509, 0.0921], ["Si", 0.4979, 0.5007, 0.0921], ["Si", 0.7531, 0.7482, 0.0907], ["Si", 0.1187, 0.3698, 0.0461], ["Si", 0.3645, 0.1221, 0.0443], ["Si", 0.113, 0.87, 0.0404], ["Si", 0.3755, 0.6233, 0.0434], ["Si", 0.6207, 0.3728, 0.0462], ["Si", 0.8699, 0.1235, 0.0446], ["Si", 0.6268, 0.8726, 0.0446], ["Si", 0.8744, 0.6225, 0.0409], ["Si", 0.009, 0.2321, 0.9973], ["Si", 0.2144, 0.0217, 0.9964], ["Si", 0.0175, 0.7182, 0.9887], ["Si", 0.2275, 0.5102, 0.0011], ["Si", 0.5097, 0.2319, 0.0008], ["Si", 0.7262, 0.0185, 0.9973], ["Si", 0.5252, 0.7267, 0.9976], ["Si", 0.7257, 0.5101, 0.9978], ["Ti", 0.049, 0.4893, 0.7229], ["Sc", 0.8271, 0.3215, 0.9048], ["O", 0.4071, 0.7598, 0.7721], ["O", 0.6838, 0.4168, 0.6726], ["O", 0.6781, 0.4267, 0.8562], ["O", 0.148, 0.3471, 0.6257], ["O", 0.6345, 0.833, 0.6139], ["O", 0.2514, 0.9786, 0.9453], ["O", 0.4398, 0.4496, 0.6892], ["N", 0.0057, 0.0647, 0.8738], ["O", 0.1056, 0.9058, 0.5685], ["O", 0.255, 0.2242, 0.8903], ["O", 0.452, 0.5039, 0.8882], ["O", 0.8247, 0.197, 0.6481], ["O", 0.6212, 0.615, 0.9786], ["O", 0.6489, 0.2683, 0.5809], ["N", 0.2261, 0.9984, 0.8474], ["O", 0.9819, 0.5715, 0.522], ["Ti", 0.506, 0.8418, 0.8903], ["Ti", 0.564, 0.1551, 0.9189], ["Ti", 0.1942, 0.7815, 0.6322], ["O", 0.6994, 0.8549, 0.7679], ["Sc", 0.2891, 0.9568, 0.5451], ["O", 0.5207, 0.2051, 0.8519], ["Sc", 0.4434, 0.1068, 0.731], ["O", 0.4888, 0.4753, 0.5092], ["O", 0.828, 0.2638, 0.5144], ["O", 0.4448, 0.6314, 0.5919], ["O", 0.8755, 0.8877, 0.8306], ["O", 0.2995, 0.6991, 0.6706], ["Sc", 0.7686, 0.2641, 0.7124], ["O", 0.8624, 0.1391, 0.7466], ["Sc", 0.2924, 0.2008, 0.8165], ["O", 0.8493, 0.6456, 0.6686], ["Ti", 0.1548, 0.448, 0.8213], ["Ti", 0.828, 0.2425, 0.5788], ["Sc", 0.4732, 0.756, 0.6406], ["O", 0.6603, 0.9016, 0.8637], ["N", 0.0662, 0.75, 0.8379], ["Ti", 0.0579, 0.9324, 0.8322], ["N", 0.9337, 0.3881, 0.6939], ["O", 0.7508, 0.4555, 0.946], ["N", 0.1088, 0.6714, 0.5946], ["Ti", 0.1734, 0.0774, 0.9002], ["O", 0.299, 0.9728, 0.6874], ["O", 0.8935, 0.3381, 0.8399], ["O", 0.8187, 0.9268, 0.6937], ["Sc", 0.5487, 0.2824, 0.643], ["O", 0.4332, 0.251, 0.7715], ["N", 0.4889, 0.9834, 0.7888], ["Ti", 0.5471, 0.8283, 0.7393], ["O", 0.1852, 0.8484, 0.767], ["O", 0.3383, 0.8729, 0.6055], ["O", 0.3163, 0.3946, 0.8358], ["N", 0.6284, 0.1357, 0.489], ["Ti", 0.3087, 0.3613, 0.6684], ["O", 0.7165, 0.7422, 0.5143], ["Sc", 0.6833, 0.0083, 0.6514], ["O", 0.7454, 0.6031, 0.7775], ["O", 0.4872, 0.5248, 0.7794], ["Ti", 0.808, 0.499, 0.6409], ["O", 0.2339, 0.5945, 0.7902], ["Ti", 0.5932, 0.0502, 0.8319], ["Ti", 0.079, 0.0386, 0.6147], ["Sc", 0.7452, 0.7523, 0.8243], ["O", 0.2083, 0.4397, 0.7148], ["N", 0.2349, 0.0987, 0.597], ["O", 0.4877, 0.7806, 0.9476], ["Ti", 0.0162, 0.7656, 0.5521], ["O", 0.8807, 0.7859, 0.5853], ["O", 0.5829, 0.6898, 0.8595], ["Ti", 0.7997, 0.4712, 0.8131], ["O", 0.114, 0.1309, 0.9792], ["O", 0.8365, 0.6053, 0.8597], ["N", 0.541, 0.6851, 0.704], ["O", 0.7411, 0.0516, 0.5784], ["Sc", 0.6242, 0.5303, 0.7293], ["O", 0.6173, 0.1658, 0.6943], ["Sc", 0.0725, 0.4936, 0.5774], ["O", 0.469, 0.9995, 0.5221], ["Ti", 0.9888, 0.2754, 0.65], ["O", 0.5182, 0.0853, 0.6133], ["O", 0.7904, 0.9609, 0.9526], ["O", 0.007, 0.514, 0.7842], ["Ti", 0.3511, 0.3685, 0.9089], ["O", 0.1153, 0.0737, 0.4811], ["O", 0.2822, 0.2058, 0.5165], ["Sc", 0.1407, 0.9989, 0.72], ["O", 0.2788, 0.8215, 0.5006], ["Sc", 0.6233, 0.5515, 0.9029], ["O", 0.7289, 0.1663, 0.8992], ["O", 0.9838, 0.154, 0.587], ["Sc", 0.4054, 0.6257, 0.8294], ["N", 0.6094, 0.1181, 0.9813], ["O", 0.1315, 0.6182, 0.9879], ["O", 0.3725, 0.8035, 0.8561], ["Sc", 0.5323, 0.3591, 0.8105], ["O", 0.7517, 0.0768, 0.8131], ["N", 0.371, 0.2068, 0.6738], ["Ti", 0.2551, 0.2877, 0.5741], ["O", 0.5338, 0.9359, 0.6909], ["O", 0.9441, 0.8095, 0.7516], ["O", 0.4915, 0.0128, 0.8958], ["Sc", 0.3589, 0.5997, 0.7261], ["Sc", 0.8245, 0.9973, 0.8878], ["O", 0.0636, 0.6505, 0.7101], ["O", 0.0197, 0.0211, 0.7792], ["Ti", 0.092, 0.7094, 0.7779], ["Ti", 0.932, 0.7892, 0.6889], ["O", 0.7192, 0.5729, 0.595], ["Ti", 0.8401, 0.9673, 0.7633], ["O", 0.1215, 0.2817, 0.8027], ["N", 0.9326, 0.8648, 0.4891], ["N", 0.9726, 0.7347, 0.9345], ["Ti", 0.3281, 0.9128, 0.801], ["O", 0.9488, 0.288, 0.9519], ["O", 0.27, 0.444, 0.9536], ["N", 0.3961, 0.3554, 0.6019], ["O", 0.6993, 0.3726, 0.7694], ["N", 0.2328, 0.4437, 0.5466], ["Ti", 0.7239, 0.7318, 0.5774], ["Ti", 0.3939, 0.4977, 0.5627], ["Ti", 0.9962, 0.6482, 0.8832], ["O", 0.1441, 0.6376, 0.4675], ["N", 0.0674, 0.8798, 0.6617], ["O", 0.2748, 0.0693, 0.7655], ["O", 0.0991, 0.5041, 0.8743], ["N", 0.9052, 0.3903, 0.6008], ["Ti", 0.604, 0.1117, 0.5568], ["Sc", 0.9585, 0.1867, 0.8088], ["O", 0.0724, 0.1294, 0.6721], ["Ti", 0.357, 0.0545, 0.6389], ["N", 0.4686, 0.2851, 0.946]]}, "structure_after_r2scan": {"lattice_angstrom": [[10.88, 0.0, 0.0], [0.0, 10.88, 0.0], [0.0, 0.0, 29.345]], "sites_fractional": [["Si", 0.009, 0.9784, 0.4581], ["Si", 0.2118, 0.1911, 0.4684], ["Si", 0.0255, 0.5491, 0.4688], ["Si", 0.242, 0.7482, 0.4567], ["Si", 0.5235, 0.0337, 0.4702], ["Si", 0.749, 0.2233, 0.4698], ["Si", 0.5072, 0.4942, 0.4554], ["Si", 0.7996, 0.7943, 0.4705], ["Si", 0.118, 0.3693, 0.4295], ["Si", 0.373, 0.1209, 0.4199], ["Si", 0.1315, 0.8722, 0.4077], ["Si", 0.3836, 0.6303, 0.4155], ["Si", 0.6447, 0.3665, 0.4193], ["Si", 0.8786, 0.1173, 0.4188], ["Si", 0.6373, 0.8873, 0.4249], ["Si", 0.8756, 0.6351, 0.4205], ["Si", 0.0005, 0.2526, 0.3741], ["Si", 0.257, 0.0038, 0.3681], ["Si", 0.997, 0.7472, 0.3685], ["Si", 0.2475, 0.4926, 0.3748], ["Si", 0.4997, 0.2508, 0.3729], ["Si", 0.75, 0.0022, 0.3711], ["Si", 0.513, 0.7593, 0.3729], ["Si", 0.755, 0.5048, 0.3722], ["Si", 0.125, 0.125, 0.3244], ["Si", 0.375, 0.375, 0.3244], ["Si", 0.125, 0.625, 0.3244], ["Si", 0.375, 0.875, 0.3244], ["Si", 0.625, 0.125, 0.3244], ["Si", 0.875, 0.375, 0.3244], ["Si", 0.625, 0.625, 0.3244], ["Si", 0.875, 0.875, 0.3244], ["Si", 0.0, 0.0, 0.2781], ["Si", 0.25, 0.25, 0.2781], ["Si", 0.0, 0.5, 0.2781], ["Si", 0.25, 0.75, 0.2781], ["Si", 0.5, 0.0, 0.2781], ["Si", 0.75, 0.25, 0.2781], ["Si", 0.5, 0.5, 0.2781], ["Si", 0.75, 0.75, 0.2781], ["Si", 0.125, 0.375, 0.2317], ["Si", 0.375, 0.125, 0.2317], ["Si", 0.125, 0.875, 0.2317], ["Si", 0.375, 0.625, 0.2317], ["Si", 0.625, 0.375, 0.2317], ["Si", 0.875, 0.125, 0.2317], ["Si", 0.625, 0.875, 0.2317], ["Si", 0.875, 0.625, 0.2317], ["Si", 0.0, 0.25, 0.1854], ["Si", 0.25, 0.0, 0.1854], ["Si", 0.0, 0.75, 0.1854], ["Si", 0.25, 0.5, 0.1854], ["Si", 0.5, 0.25, 0.1854], ["Si", 0.75, 0.0, 0.1854], ["Si", 0.5, 0.75, 0.1854], ["Si", 0.75, 0.5, 0.1854], ["Si", 0.125, 0.125, 0.139], ["Si", 0.375, 0.375, 0.139], ["Si", 0.125, 0.625, 0.139], ["Si", 0.375, 0.875, 0.139], ["Si", 0.625, 0.125, 0.139], ["Si", 0.875, 0.375, 0.139], ["Si", 0.625, 0.625, 0.139], ["Si", 0.875, 0.875, 0.139], ["Si", 0.997, 0.9983, 0.0908], ["Si", 0.2485, 0.2505, 0.093], ["Si", 0.9949, 0.5014, 0.0919], ["Si", 0.2476, 0.754, 0.09], ["Si", 0.496, 0.9998, 0.091], ["Si", 0.7508, 0.2508, 0.0926], ["Si", 0.4976, 0.5019, 0.0927], ["Si", 0.7516, 0.7495, 0.091], ["Si", 0.1179, 0.3706, 0.0477], ["Si", 0.365, 0.1247, 0.0443], ["Si", 0.1142, 0.8716, 0.0406], ["Si", 0.3744, 0.6241, 0.0442], ["Si", 0.6216, 0.3747, 0.0473], ["Si", 0.8689, 0.1238, 0.0448], ["Si", 0.6256, 0.8753, 0.0449], ["Si", 0.8743, 0.6248, 0.0414], ["Si", 0.0094, 0.2343, 0.9993], ["Si", 0.215, 0.0243, 0.9977], ["Si", 0.0188, 0.7194, 0.9904], ["Si", 0.2261, 0.5103, 0.0032], ["Si", 0.5106, 0.2359, 0.0019], ["Si", 0.7248, 0.0206, 0.9976], ["Si", 0.5229, 0.7289, 0.9995], ["Si", 0.7251, 0.5125, 0.9995], ["Ti", 0.0495, 0.4961, 0.7224], ["Sc", 0.8304, 0.3278, 0.907], ["O", 0.4108, 0.7667, 0.7721], ["O", 0.6826, 0.4229, 0.6737], ["O", 0.6711, 0.4349, 0.8574], ["O", 0.1471, 0.3528, 0.6257], ["O", 0.6332, 0.8407, 0.6141], ["O", 0.2531, 0.9829, 0.9462], ["O", 0.4378, 0.4571, 0.6878], ["N", 0.0083, 0.0664, 0.8752], ["O", 0.1065, 0.911, 0.5697], ["O", 0.2567, 0.2276, 0.8911], ["O", 0.4425, 0.5163, 0.8906], ["O", 0.8252, 0.2014, 0.6494], ["O", 0.6193, 0.6169, 0.9809], ["O", 0.6499, 0.2743, 0.582], ["N", 0.229, 0.0038, 0.8476], ["O", 0.9795, 0.5722, 0.5218], ["Ti", 0.5079, 0.8455, 0.8918], ["Ti", 0.5677, 0.1629, 0.9196], ["Ti", 0.1944, 0.7882, 0.6307], ["O", 0.7015, 0.8582, 0.7693], ["Sc", 0.2862, 0.9686, 0.5428], ["O", 0.5249, 0.2096, 0.8525], ["Sc", 0.4432, 0.1118, 0.73], ["O", 0.4918, 0.4825, 0.5088], ["O", 0.8266, 0.2689, 0.5148], ["O", 0.4359, 0.6363, 0.5926], ["O", 0.8776, 0.8913, 0.8309], ["O", 0.2996, 0.7088, 0.6709], ["Sc", 0.7669, 0.269, 0.7131], ["O", 0.8591, 0.1428, 0.7479], ["Sc", 0.2911, 0.2029, 0.8169], ["O", 0.851, 0.6481, 0.6701], ["Ti", 0.1609, 0.4529, 0.8211], ["Ti", 0.8279, 0.2503, 0.5783], ["Sc", 0.4717, 0.7623, 0.6398], ["O", 0.6615, 0.9043, 0.8645], ["N", 0.0677, 0.7546, 0.8383], ["Ti", 0.0603, 0.937, 0.8328], ["N", 0.9329, 0.3906, 0.6956], ["O", 0.7488, 0.4589, 0.9473], ["N", 0.1082, 0.6772, 0.594], ["Ti", 0.1769, 0.0809, 0.9009], ["O", 0.3025, 0.9823, 0.6882], ["O", 0.8908, 0.3439, 0.841], ["O", 0.8194, 0.9309, 0.6943], ["Sc", 0.5476, 0.2925, 0.643], ["O", 0.4323, 0.2538, 0.7715], ["N", 0.4906, 0.9913, 0.7894], ["Ti", 0.5504, 0.8336, 0.7393], ["O", 0.1868, 0.8543, 0.7685], ["O", 0.3385, 0.8829, 0.6054], ["O", 0.3218, 0.3952, 0.8361], ["N", 0.6287, 0.1387, 0.4898], ["Ti", 0.3062, 0.3675, 0.6679], ["O", 0.7191, 0.7469, 0.5148], ["Sc", 0.6831, 0.0152, 0.6516], ["O", 0.7453, 0.6079, 0.7792], ["O", 0.4882, 0.5313, 0.7794], ["Ti", 0.805, 0.5058, 0.6409], ["O", 0.2392, 0.601, 0.791], ["Ti", 0.5951, 0.0535, 0.8332], ["Ti", 0.0763, 0.0453, 0.6155], ["Sc", 0.7472, 0.7554, 0.8261], ["O", 0.2082, 0.4451, 0.7153], ["N", 0.2311, 0.1054, 0.598], ["O", 0.4868, 0.7827, 0.9489], ["Ti", 0.0162, 0.7754, 0.5509], ["O", 0.882, 0.7924, 0.5862], ["O", 0.5849, 0.6935, 0.8619], ["Ti", 0.7929, 0.4743, 0.8159], ["O", 0.1142, 0.1332, 0.9813], ["O", 0.8417, 0.6078, 0.86], ["N", 0.5429, 0.6914, 0.7039], ["O", 0.7394, 0.0575, 0.5798], ["Sc", 0.6267, 0.5374, 0.73], ["O", 0.6156, 0.173, 0.6937], ["Sc", 0.0692, 0.5, 0.5768], ["O", 0.4684, 0.0042, 0.5226], ["Ti", 0.986, 0.2804, 0.6511], ["O", 0.5161, 0.0924, 0.6135], ["O", 0.7885, 0.9625, 0.9527], ["O", 0.0163, 0.5198, 0.7839], ["Ti", 0.3512, 0.373, 0.9104], ["O", 0.1164, 0.0729, 0.4821], ["O", 0.2803, 0.2036, 0.5176], ["Sc", 0.1426, 0.0042, 0.7206], ["O", 0.276, 0.8264, 0.5015], ["Sc", 0.6136, 0.5544, 0.9062], ["O", 0.7329, 0.1728, 0.901], ["O", 0.9815, 0.1601, 0.5875], ["Sc", 0.4081, 0.6331, 0.8298], ["N", 0.6097, 0.1227, 0.9819], ["O", 0.1316, 0.6184, 0.9891], ["O", 0.3757, 0.8101, 0.8564], ["Sc", 0.5288, 0.3624, 0.8098], ["O", 0.7564, 0.0803, 0.8161], ["N", 0.3699, 0.2149, 0.6738], ["Ti", 0.2531, 0.2939, 0.5738], ["O", 0.5368, 0.9433, 0.6922], ["O", 0.9482, 0.8174, 0.7517], ["O", 0.498, 0.0179, 0.8965], ["Sc", 0.3598, 0.6066, 0.7255], ["Sc", 0.8257, 0.0018, 0.8884], ["O", 0.0662, 0.6583, 0.7106], ["O", 0.0208, 0.0279, 0.7806], ["Ti", 0.0935, 0.7145, 0.7783], ["Ti", 0.9334, 0.7946, 0.6888], ["O", 0.7159, 0.5829, 0.5964], ["Ti", 0.8424, 0.9706, 0.7644], ["O", 0.1219, 0.2859, 0.8042], ["N", 0.9344, 0.8655, 0.4902], ["N", 0.9772, 0.735, 0.9353], ["Ti", 0.3317, 0.9185, 0.8012], ["O", 0.9514, 0.2928, 0.9536], ["O", 0.2678, 0.4418, 0.9559], ["N", 0.3956, 0.3601, 0.6004], ["O", 0.6973, 0.3769, 0.7702], ["N", 0.2322, 0.448, 0.5461], ["Ti", 0.7254, 0.7411, 0.5774], ["Ti", 0.3931, 0.5034, 0.5615], ["Ti", 0.0005, 0.6502, 0.8838], ["O", 0.1446, 0.6406, 0.47], ["N", 0.0687, 0.8851, 0.6619], ["O", 0.2749, 0.0737, 0.7655], ["O", 0.1067, 0.508, 0.8742], ["N", 0.9034, 0.3964, 0.6022], ["Ti", 0.603, 0.1176, 0.5573], ["Sc", 0.9571, 0.1923, 0.8093], ["O", 0.0709, 0.1337, 0.6729], ["Ti", 0.3552, 0.06, 0.6382], ["N", 0.4727, 0.2934, 0.9465]]}, "definitions": "The barrier for holes is the channel's valence edge less the insulator's, and that for electrons is the insulator's conduction edge less the channel's. By our own rule, the glass's valence edge passes over one filled level for every 20 anions, which in oxides usually puts it 0.2 to 0.7 eV under the highest, and with nitrogen can put it further. Its conduction edge passes over up to as many empty levels that are spread over fewer than ten atoms.", "run_times": ["r²SCAN and HSE06 on the channel's crystal in our DFT code (8 atoms): 26 s on 16 vCPUs (Intel Xeon).", "melt, quench and vibrations of the glass with PET-MAD, 6 runs (106 atoms): 2,267 to 3,290 s each on 4 vCPUs (AMD EPYC).", "r²SCAN relaxation of the glass in our DFT code, 6 runs (106 atoms): 126 to 557 s each on 16 vCPUs (AMD EPYC, Intel Xeon).", "levels of the glass in our DFT code, once with HSE06 and twice with dielectric-dependent PBE0, 6 runs (106 atoms): 236 to 696 s each on 16 vCPUs (AMD EPYC, Intel Xeon).", "melt and quench of the insulator on the channel with PET-MAD, 10 runs (221 atoms): 490 to 2,471 s each on 16 vCPUs (AMD EPYC, Intel Xeon).", "r²SCAN relaxation of the stack in our DFT code, 10 runs (221 atoms): 109 to 397 s each on 16 vCPUs (AMD EPYC, Intel Xeon)."]}